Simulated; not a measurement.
{"formula": "KF", "space_group": "Fm-3m", "property": "sound speeds, the Debye temperature, and rough estimates of the thermal conductivity", "method": {"name": "Christoffel's equation for sound, starting from the crystal as relaxed in vdW-DF-cx", "program": "VASP 6.6.1", "run_in": "vdW-DF-cx", "by_quantity": ["Debye temperature, longitudinal speed of sound, transverse speed of sound: vdW-DF-cx, from the elastic constants"], "in_general": "The elastic constants, from strained cells in the ground state's own method, give the speeds and the Debye temperature. Cahill's model gives the conductivity of a glass, and Slack's formula a rough one for the crystal, with no scattering calculated and the anharmonicity guessed from Poisson's ratio. In our test on 51 measured crystals, with r²SCAN's elastic constants, Slack's was typically off by a factor of 2.6, either way. The ground state's own program gives the stresses. Our own scripts fit the elastic constants to them, and apply the published formulas."}, "structure": {"cell": {"a": 5.352}, "sites": [["K", "4a", 0, 0, 0], ["F", "4b", 0.5, 0.5, 0.5]], "relaxed_in": "vdW-DF-cx", "starting_structure": "a measured one from the Crystallography Open Database"}, "values": {"longitudinal_sound_speed_of_a_polycrystal_in_km/s": 4.58, "shear_sound_speed_of_a_polycrystal_in_km/s": 2.62, "Debye_mean_of_the_sound_speeds_in_km/s": 2.87, "highest_sound_speed_in_any_direction_in_km/s": 5.14, "lowest_sound_speed_in_any_direction_in_km/s": 2.23, "acoustic_impedance_of_a_polycrystal_in_MRayl": 11.5, "Debye_temperature_from_the_elastic_constants_in_K": 319, "least_lattice_thermal_conductivity_at_300_K_by_Cahill's_model_in_W/(m_K)": 0.71, "lattice_thermal_conductivity_at_300_K_by_Slack's_formula_in_W/(m_K)": 7.2}, "notes_on_the_results": {"notes": ["Sound, from the elastic constants by VASP's vdW-DF-cx: in a polycrystal 4.58 km/s lengthwise and 2.62 in shear, from a bulk modulus of 29.8 GPa, a shear modulus of 17.3 GPa and a density of 2.52 g/cm³. Its acoustic impedance is 11.5 MRayl.", "The three waves' speeds in km/s are 5.14, 2.23 and 2.23 along a. Over all directions they range from 2.23 to 5.14.", "Debye temperature: 319 K, from a mean speed of 2.87 km/s, which is over the single crystal's directions and weights the slowest waves most.", "Cahill's model gives 0.71 W/(m K) at 300 K for the conductivity that its lattice would have as a glass, which is roughly the least that it could have.", "Slack's formula gives 7.2 W/(m K) at 300 K, for 2 atoms in the primitive cell and a Grüneisen parameter of 1.53, which is only guessed from Poisson's ratio, 0.26. No scattering of phonons was calculated."]}, "run_times": {"this_calculation": ["The learned potential PET-OMat, finite-difference Hessian to precondition DFT's relaxation, 2 runs (2 atoms): 1 s each on 4 vCPUs (AMD EPYC).", "VASP, vdW-DF-cx relaxation in a fixed cell for the elastic constants, 2 runs (2 atoms, 8×8×8 k-mesh, 1 step): 21 to 25 s each on 16 vCPUs (AMD EPYC).", "Together these used 12 vCPU-minutes."]}}